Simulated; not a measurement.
{"material": "amorphous Ta₀.₇Ga₀.₃O₂.₂ on Si", "family": "amorphous insulators on silicon, germanium and other cubic channels", "design": {"channel": "Si", "host": "Ta", "guest": "Ga", "share": 0.3, "nitrogen": 0}, "what": "one periodic stack of amorphous Ta₀.₇Ga₀.₃O₂.₂ and Si(001), with two interfaces", "formula": "Ga11Ta25O95Si88", "method": "A stack is periodic, with two abrupt interfaces on Si(001), and has no native oxide, interlayer, hydrogen or fixed charge. The insulator has just enough extra anions to take the electrons of the faces' cut bonds. The insulator was melted and quenched between the faces by the learned potential PET-MAD, with every mass set to 25 u, under restraints that keep the channel whole, its back bonds free of anions, the anions apart and the film unpolarised. Then r²SCAN relaxed it for up to about eight steps at one k-point, with the channel's inner planes held, and lined up the two sides by the potentials at their atoms. The insulator's edges are medians over 6 cells of the glass alone, which PET-MAD quenched and r²SCAN relaxed. They are from PBE0 with 1/ε∞ of exact exchange, in one snapshot of PET-MAD's zero-point and 300 K vibrations. The channel's edges are HSE06's at r²SCAN's lattice, with the valence edge raised as spin–orbit coupling raises r²SCAN's. The code is our DFT code, but for the channel's lattice and spin–orbit shift and the glass's ε∞, which are VASP's.", "check_against_measurements": {"summary": "This method failed its check, against internal photoemission from one group on 12 channels and photoemission from seven groups on silicon. Between channels, a change in the insulator's conduction edge over the channel's valence edge was 0.68 eV off (root mean square), where 0.5 was allowed and predicting no change gives 0.70. A change of insulator was 0.69 eV off for electrons, against 0.64, and 0.87 for holes, against 0.92. Without silica, both were about twice as far off as predicting no change. Against internal photoemission, the conduction edges of insulators other than silica lay 0.5 eV too low on silicon, on average, and 0.5 eV too high on germanium. Barriers for holes were 0.7 eV too high on average, and Al₂O₃'s and HfO₂'s on silicon 0.9 to 2.3 eV too high. Nine of the alloy channels weren't compared, SiGe among them. The channel's gap, which the barrier for electrons subtracts, is unchecked, as are the density, the permittivity and the bonds.", "properties": {}}, "caveats": ["The potential feels no long-range field, and it sets where the ions near the interface end up, and so the interface's dipole. Melting eight pairs again in r²SCAN moved their mean barriers by up to 0.7 eV, and the standard errors leave that out.", "A stack has a gap if r²SCAN gives it over 0.3 eV at its one k-point. The others are averaged in, and the mean is unsound if they are the majority.", "By our own rule, a cell is partly crystallised if its cations' strongest Bragg peak is over half a perfect crystal's. Glassy ones have 0.15 to 0.4 of it, and some lie between.", "The hybrid's gaps of these glasses can miss those of real films by about 2 eV either way. Silica's is 9.9 eV against a measured 8.9 (Afanas'ev and Stesmans, 2000)."], "against_photoemission": "This very pair wasn't compared. In the check's Ta₂O₅ on Si, the barrier for holes is 0.53 eV above one group's measured value. This design may miss by another amount.", "this_stack": {"electron_barrier_ev": 0.305, "hole_barrier_ev": 4.631, "r2scan_gap_at_one_k_point_ev": 0.133}, "mean_of_all_stacks": {"electron_barrier_ev": 0.828, "hole_barrier_ev": 4.109, "percent_with_a_gap": 90.0}, "partly_crystallised": false, "strongest_bragg_peak_of_the_cations": 0.232, "mean_atom_of_the_channel_faces": {"bonds_to_insulator_anions": 2.125, "bonds_to_insulator_cations": 0.0, "bonds_along_the_face": 0.0, "share_with_under_four_bonds": 0.0}, "largest_force_left_ev_angstrom": 0.058, "quench_ps": 13.8, "structure_from_learned_potential": {"lattice_angstrom": [[10.88, 0.0, 0.0], [0.0, 10.88, 0.0], [0.0, 0.0, 31.732]], "sites_fractional": [["Si", 0.016, 0.0244, 0.4279], ["Si", 0.2347, 0.2146, 0.4252], ["Si", 0.9766, 0.4529, 0.4247], ["Si", 0.2582, 0.7732, 0.4256], ["Si", 0.479, 0.9373, 0.452], ["Si", 0.7518, 0.2758, 0.425], ["Si", 0.5293, 0.518, 0.4266], ["Si", 0.7272, 0.7307, 0.4327], ["Si", 0.1256, 0.3596, 0.3828], ["Si", 0.3755, 0.1176, 0.3814], ["Si", 0.1164, 0.8782, 0.3844], ["Si", 0.3745, 0.6255, 0.388], ["Si", 0.6259, 0.3844, 0.3794], ["Si", 0.8665, 0.1261, 0.3871], ["Si", 0.6122, 0.8775, 0.3923], ["Si", 0.8761, 0.6235, 0.3901], ["Si", 0.994, 0.2428, 0.3414], ["Si", 0.248, 0.9969, 0.3413], ["Si", 0.9958, 0.7469, 0.3439], ["Si", 0.2495, 0.4986, 0.3442], ["Si", 0.4981, 0.2496, 0.3419], ["Si", 0.7427, 0.9966, 0.3459], ["Si", 0.4984, 0.7509, 0.3445], ["Si", 0.7568, 0.5073, 0.3414], ["Si", 0.125, 0.125, 0.3], ["Si", 0.375, 0.375, 0.3], ["Si", 0.125, 0.625, 0.3], ["Si", 0.375, 0.875, 0.3], ["Si", 0.625, 0.125, 0.3], ["Si", 0.875, 0.375, 0.3], ["Si", 0.625, 0.625, 0.3], ["Si", 0.875, 0.875, 0.3], ["Si", 0.0, 0.0, 0.2571], ["Si", 0.25, 0.25, 0.2571], ["Si", 0.0, 0.5, 0.2571], ["Si", 0.25, 0.75, 0.2571], ["Si", 0.5, 0.0, 0.2571], ["Si", 0.75, 0.25, 0.2571], ["Si", 0.5, 0.5, 0.2571], ["Si", 0.75, 0.75, 0.2571], ["Si", 0.125, 0.375, 0.2143], ["Si", 0.375, 0.125, 0.2143], ["Si", 0.125, 0.875, 0.2143], ["Si", 0.375, 0.625, 0.2143], ["Si", 0.625, 0.375, 0.2143], ["Si", 0.875, 0.125, 0.2143], ["Si", 0.625, 0.875, 0.2143], ["Si", 0.875, 0.625, 0.2143], ["Si", 0.0, 0.25, 0.1714], ["Si", 0.25, 0.0, 0.1714], ["Si", 0.0, 0.75, 0.1714], ["Si", 0.25, 0.5, 0.1714], ["Si", 0.5, 0.25, 0.1714], ["Si", 0.75, 0.0, 0.1714], ["Si", 0.5, 0.75, 0.1714], ["Si", 0.75, 0.5, 0.1714], ["Si", 0.125, 0.125, 0.1286], ["Si", 0.375, 0.375, 0.1286], ["Si", 0.125, 0.625, 0.1286], ["Si", 0.375, 0.875, 0.1286], ["Si", 0.625, 0.125, 0.1286], ["Si", 0.875, 0.375, 0.1286], ["Si", 0.625, 0.625, 0.1286], ["Si", 0.875, 0.875, 0.1286], ["Si", 0.0011, 0.0, 0.0864], ["Si", 0.2484, 0.2501, 0.0857], ["Si", 0.9945, 0.5034, 0.0827], ["Si", 0.2501, 0.7496, 0.085], ["Si", 0.5009, 0.0008, 0.0846], ["Si", 0.7546, 0.2481, 0.0852], ["Si", 0.5004, 0.506, 0.0858], ["Si", 0.7473, 0.7518, 0.0838], ["Si", 0.1237, 0.3745, 0.0418], ["Si", 0.3666, 0.1179, 0.0429], ["Si", 0.1219, 0.8742, 0.0434], ["Si", 0.3856, 0.6388, 0.0409], ["Si", 0.6278, 0.3777, 0.0457], ["Si", 0.8864, 0.128, 0.0419], ["Si", 0.6271, 0.8804, 0.0392], ["Si", 0.8662, 0.6294, 0.0377], ["Si", 0.0402, 0.2169, 0.9967], ["Si", 0.2411, 0.9906, 0.9965], ["Si", 0.9769, 0.7797, 0.9975], ["Si", 0.2787, 0.4838, 0.0069], ["Si", 0.4766, 0.2721, 0.0083], ["Si", 0.7771, 0.9897, 0.9998], ["Si", 0.475, 0.7945, 0.9927], ["Si", 0.7316, 0.5022, 0.9963], ["O", 0.0647, 0.4681, 0.4676], ["O", 0.2317, 0.6768, 0.8924], ["O", 0.1243, 0.1225, 0.4413], ["Ta", 0.8776, 0.1896, 0.5827], ["O", 0.5419, 0.0063, 0.9072], ["O", 0.739, 0.28, 0.5766], ["O", 0.6065, 0.9235, 0.7584], ["O", 0.1878, 0.0675, 0.7341], ["Ta", 0.1439, 0.8185, 0.9098], ["O", 0.744, 0.8754, 0.8851], ["O", 0.8275, 0.4239, 0.9677], ["O", 0.0157, 0.6335, 0.5318], ["Ta", 0.2306, 0.0241, 0.8189], ["O", 0.9905, 0.2547, 0.9494], ["Ta", 0.9718, 0.7281, 0.6963], ["O", 0.9549, 0.9662, 0.4701], ["O", 0.1593, 0.4364, 0.7619], ["O", 0.1453, 0.1147, 0.9893], ["O", 0.661, 0.0008, 0.6396], ["O", 0.7557, 0.2574, 0.9023], ["O", 0.4071, 0.6654, 0.8009], ["O", 0.7469, 0.2045, 0.7992], ["O", 0.2001, 0.705, 0.4684], ["O", 0.8035, 0.8796, 0.704], ["O", 0.9065, 0.7218, 0.6431], ["Ta", 0.2074, 0.4684, 0.7095], ["O", 0.5039, 0.8681, 0.8373], ["Ta", 0.1429, 0.5788, 0.5028], ["O", 0.9365, 0.0985, 0.7175], ["O", 0.9635, 0.8134, 0.7543], ["O", 0.3379, 0.9417, 0.784], ["Ta", 0.4618, 0.8144, 0.7754], ["O", 0.285, 0.1859, 0.8321], ["O", 0.9825, 0.5467, 0.8115], ["O", 0.4901, 0.4269, 0.4652], ["O", 0.3548, 0.5463, 0.7158], ["O", 0.6825, 0.9469, 0.5386], ["O", 0.2149, 0.4332, 0.8463], ["Ta", 0.0419, 0.9749, 0.7374], ["Ta", 0.8708, 0.9043, 0.8464], ["O", 0.8991, 0.0676, 0.8585], ["Ga", 0.7929, 0.0291, 0.6762], ["O", 0.6273, 0.6214, 0.4443], ["O", 0.4901, 0.2681, 0.5376], ["Ga", 0.8921, 0.2072, 0.8273], ["O", 0.0099, 0.2547, 0.7864], ["O", 0.5121, 0.2213, 0.8741], ["O", 0.836, 0.381, 0.7269], ["Ta", 0.5099, 0.0684, 0.6338], ["O", 0.6013, 0.668, 0.8667], ["Ga", 0.4592, 0.3343, 0.748], ["O", 0.2215, 0.1653, 0.6436], ["O", 0.5107, 0.7745, 0.9417], ["Ta", 0.486, 0.253, 0.4807], ["O", 0.2314, 0.9321, 0.8662], ["Ga", 0.9531, 0.2665, 0.7326], ["O", 0.863, 0.3671, 0.4418], ["O", 0.0456, 0.7438, 0.9526], ["O", 0.4571, 0.9925, 0.583], ["Ta", 0.8425, 0.9189, 0.5143], ["O", 0.9223, 0.8426, 0.5563], ["O", 0.8843, 0.0891, 0.537], ["Ta", 0.2833, 0.6629, 0.5882], ["O", 0.7957, 0.5115, 0.8867], ["Ta", 0.572, 0.8437, 0.8893], ["O", 0.4773, 0.0747, 0.4724], ["Ta", 0.7626, 0.8055, 0.7594], ["O", 0.0073, 0.8325, 0.8727], ["Ga", 0.4517, 0.6567, 0.6869], ["O", 0.6012, 0.7455, 0.5865], ["O", 0.5692, 0.4895, 0.5888], ["Ta", 0.6562, 0.0991, 0.7651], ["Ta", 0.7274, 0.4979, 0.7075], ["O", 0.8032, 0.9631, 0.7903], ["Ga", 0.071, 0.4083, 0.8132], ["O", 0.6155, 0.7026, 0.7724], ["O", 0.8739, 0.8836, 0.983], ["O", 0.062, 0.3234, 0.6903], ["O", 0.6314, 0.5568, 0.9623], ["O", 0.5203, 0.2356, 0.6267], ["Ta", 0.5313, 0.863, 0.551], ["O", 0.3716, 0.9003, 0.9935], ["O", 0.6973, 0.5033, 0.8046], ["Ta", 0.6229, 0.1574, 0.9207], ["O", 0.3122, 0.2645, 0.466], ["O", 0.2001, 0.9345, 0.9476], ["Ta", 0.1251, 0.3001, 0.636], ["O", 0.6147, 0.6356, 0.673], ["O", 0.7596, 0.4723, 0.6508], ["O", 0.2184, 0.4374, 0.64], ["O", 0.379, 0.3779, 0.9958], ["O", 0.8838, 0.106, 0.6332], ["O", 0.8183, 0.7444, 0.8162], ["Ta", 0.5416, 0.5593, 0.8183], ["Ga", 0.5776, 0.3252, 0.5824], ["O", 0.6583, 0.239, 0.4635], ["O", 0.3238, 0.3036, 0.7138], ["O", 0.0694, 0.9866, 0.7997], ["O", 0.2368, 0.5358, 0.9613], ["O", 0.5362, 0.2367, 0.9617], ["Ga", 0.835, 0.5708, 0.8318], ["O", 0.3159, 0.3604, 0.9095], ["Ga", 0.2932, 0.1427, 0.6981], ["O", 0.4202, 0.0451, 0.6826], ["O", 0.8145, 0.6037, 0.5798], ["O", 0.5134, 0.8449, 0.4918], ["O", 0.3763, 0.6549, 0.6359], ["O", 0.7794, 0.7938, 0.4764], ["Ta", 0.6771, 0.5987, 0.613], ["O", 0.3628, 0.7791, 0.5564], ["O", 0.0732, 0.8757, 0.6892], ["O", 0.7239, 0.0637, 0.9587], ["O", 0.0218, 0.2924, 0.5873], ["Ta", 0.202, 0.504, 0.9039], ["O", 0.0888, 0.6011, 0.6979], ["O", 0.9605, 0.3279, 0.8593], ["Ta", 0.8968, 0.3654, 0.9159], ["O", 0.0387, 0.4825, 0.9127], ["O", 0.2572, 0.5347, 0.5457], ["Ga", 0.9569, 0.6997, 0.5858], ["O", 0.5085, 0.4681, 0.872], ["O", 0.4433, 0.4073, 0.8016], ["Ga", 0.6363, 0.54, 0.9061], ["O", 0.7041, 0.134, 0.7116], ["O", 0.1272, 0.7089, 0.6013], ["O", 0.5059, 0.1779, 0.7654], ["O", 0.3407, 0.8901, 0.4408], ["O", 0.8208, 0.6479, 0.7261], ["O", 0.5796, 0.4276, 0.7241], ["Ta", 0.3842, 0.3212, 0.8571], ["O", 0.4214, 0.7896, 0.7196]]}, "structure_after_r2scan": {"lattice_angstrom": [[10.88, 0.0, 0.0], [0.0, 10.88, 0.0], [0.0, 0.0, 31.732]], "sites_fractional": [["Si", 0.0201, 0.0196, 0.4272], ["Si", 0.2402, 0.2049, 0.4239], ["Si", 0.9771, 0.4451, 0.4251], ["Si", 0.2586, 0.769, 0.4253], ["Si", 0.4802, 0.9335, 0.451], ["Si", 0.7521, 0.2699, 0.4239], ["Si", 0.5328, 0.51, 0.4268], ["Si", 0.7293, 0.7208, 0.4329], ["Si", 0.1292, 0.3552, 0.384], ["Si", 0.3909, 0.1024, 0.3848], ["Si", 0.1201, 0.8756, 0.3835], ["Si", 0.3765, 0.6202, 0.3891], ["Si", 0.6262, 0.3788, 0.3786], ["Si", 0.869, 0.1216, 0.3872], ["Si", 0.6167, 0.8694, 0.3941], ["Si", 0.8803, 0.6182, 0.3907], ["Si", 0.9945, 0.2426, 0.3416], ["Si", 0.2513, 0.9999, 0.3416], ["Si", 0.9961, 0.7455, 0.3437], ["Si", 0.2488, 0.4974, 0.3444], ["Si", 0.4936, 0.2458, 0.342], ["Si", 0.7421, 0.9939, 0.346], ["Si", 0.4984, 0.7493, 0.3451], ["Si", 0.7565, 0.5055, 0.3415], ["Si", 0.125, 0.125, 0.3], ["Si", 0.375, 0.375, 0.3], ["Si", 0.125, 0.625, 0.3], ["Si", 0.375, 0.875, 0.3], ["Si", 0.625, 0.125, 0.3], ["Si", 0.875, 0.375, 0.3], ["Si", 0.625, 0.625, 0.3], ["Si", 0.875, 0.875, 0.3], ["Si", 0.0, 0.0, 0.2571], ["Si", 0.25, 0.25, 0.2571], ["Si", 0.0, 0.5, 0.2571], ["Si", 0.25, 0.75, 0.2571], ["Si", 0.5, 0.0, 0.2571], ["Si", 0.75, 0.25, 0.2571], ["Si", 0.5, 0.5, 0.2571], ["Si", 0.75, 0.75, 0.2571], ["Si", 0.125, 0.375, 0.2143], ["Si", 0.375, 0.125, 0.2143], ["Si", 0.125, 0.875, 0.2143], ["Si", 0.375, 0.625, 0.2143], ["Si", 0.625, 0.375, 0.2143], ["Si", 0.875, 0.125, 0.2143], ["Si", 0.625, 0.875, 0.2143], ["Si", 0.875, 0.625, 0.2143], ["Si", 0.0, 0.25, 0.1714], ["Si", 0.25, 0.0, 0.1714], ["Si", 0.0, 0.75, 0.1714], ["Si", 0.25, 0.5, 0.1714], ["Si", 0.5, 0.25, 0.1714], ["Si", 0.75, 0.0, 0.1714], ["Si", 0.5, 0.75, 0.1714], ["Si", 0.75, 0.5, 0.1714], ["Si", 0.125, 0.125, 0.1286], ["Si", 0.375, 0.375, 0.1286], ["Si", 0.125, 0.625, 0.1286], ["Si", 0.375, 0.875, 0.1286], ["Si", 0.625, 0.125, 0.1286], ["Si", 0.875, 0.375, 0.1286], ["Si", 0.625, 0.625, 0.1286], ["Si", 0.875, 0.875, 0.1286], ["Si", 0.0017, 0.9998, 0.0865], ["Si", 0.2499, 0.2485, 0.0864], ["Si", 0.9949, 0.5025, 0.0833], ["Si", 0.2513, 0.749, 0.085], ["Si", 0.5017, 0.0003, 0.085], ["Si", 0.7556, 0.2474, 0.0859], ["Si", 0.4998, 0.5062, 0.0863], ["Si", 0.7488, 0.7513, 0.0841], ["Si", 0.1247, 0.3738, 0.0432], ["Si", 0.3688, 0.1175, 0.0431], ["Si", 0.1251, 0.8755, 0.0437], ["Si", 0.3871, 0.6391, 0.0404], ["Si", 0.6275, 0.3762, 0.0473], ["Si", 0.8871, 0.129, 0.0421], ["Si", 0.6293, 0.8808, 0.0399], ["Si", 0.8691, 0.6299, 0.0378], ["Si", 0.0437, 0.2171, 0.9989], ["Si", 0.2449, 0.9924, 0.9972], ["Si", 0.9809, 0.7818, 0.999], ["Si", 0.28, 0.4809, 0.0087], ["Si", 0.4777, 0.2726, 0.0099], ["Si", 0.7802, 0.9884, 0.001], ["Si", 0.4799, 0.7954, 0.9936], ["Si", 0.7287, 0.503, 0.9997], ["O", 0.0606, 0.4598, 0.4695], ["O", 0.2385, 0.6749, 0.8945], ["O", 0.1276, 0.1165, 0.4418], ["Ta", 0.8774, 0.1878, 0.5807], ["O", 0.5475, 0.0068, 0.9054], ["O", 0.7427, 0.2838, 0.5751], ["O", 0.6223, 0.9208, 0.7597], ["O", 0.172, 0.0614, 0.748], ["Ta", 0.153, 0.8207, 0.9111], ["O", 0.7543, 0.8733, 0.8849], ["O", 0.8224, 0.4224, 0.9701], ["O", 0.0105, 0.632, 0.5332], ["Ta", 0.2284, 0.0215, 0.8151], ["O", 0.9929, 0.2598, 0.9514], ["Ta", 0.9813, 0.7291, 0.6966], ["O", 0.9589, 0.9594, 0.4698], ["O", 0.1483, 0.4379, 0.7638], ["O", 0.1485, 0.1169, 0.9891], ["O", 0.6581, 0.9866, 0.6507], ["O", 0.756, 0.2598, 0.9034], ["O", 0.4124, 0.6659, 0.802], ["O", 0.735, 0.1931, 0.8046], ["O", 0.1912, 0.702, 0.4674], ["O", 0.8424, 0.8949, 0.7089], ["O", 0.9164, 0.7375, 0.6439], ["Ta", 0.2009, 0.4598, 0.7109], ["O", 0.5254, 0.8665, 0.8355], ["Ta", 0.1354, 0.5776, 0.5024], ["O", 0.9391, 0.1064, 0.7174], ["O", 0.9652, 0.7874, 0.7584], ["O", 0.3499, 0.9395, 0.785], ["Ta", 0.471, 0.8122, 0.7763], ["O", 0.2815, 0.1799, 0.8326], ["O", 0.9749, 0.5493, 0.8142], ["O", 0.4932, 0.4165, 0.4649], ["O", 0.3487, 0.5391, 0.7172], ["O", 0.6844, 0.9442, 0.5393], ["O", 0.2085, 0.4315, 0.8481], ["Ta", 0.0097, 0.9645, 0.7452], ["Ta", 0.8861, 0.9088, 0.8464], ["O", 0.8942, 0.0703, 0.8617], ["Ga", 0.8003, 0.0372, 0.6787], ["O", 0.6313, 0.6113, 0.4461], ["O", 0.4899, 0.261, 0.5385], ["Ga", 0.8813, 0.2123, 0.8315], ["O", 0.9961, 0.257, 0.7892], ["O", 0.5083, 0.2211, 0.8761], ["O", 0.8256, 0.3862, 0.7311], ["Ta", 0.5119, 0.0611, 0.6391], ["O", 0.5974, 0.6632, 0.8684], ["Ga", 0.4489, 0.3339, 0.7495], ["O", 0.1915, 0.1432, 0.6545], ["O", 0.5237, 0.7771, 0.9426], ["Ta", 0.4875, 0.2427, 0.4811], ["O", 0.2312, 0.9285, 0.8628], ["Ga", 0.9429, 0.2697, 0.7353], ["O", 0.8616, 0.3618, 0.4422], ["O", 0.0561, 0.7479, 0.9545], ["O", 0.4671, 0.9895, 0.5876], ["Ta", 0.8438, 0.9144, 0.5129], ["O", 0.9213, 0.8444, 0.5568], ["O", 0.8832, 0.0868, 0.5354], ["Ta", 0.2816, 0.6656, 0.5875], ["O", 0.7893, 0.5146, 0.8907], ["Ta", 0.5844, 0.8455, 0.8898], ["O", 0.4829, 0.0622, 0.478], ["Ta", 0.7713, 0.7951, 0.7616], ["O", 0.0099, 0.833, 0.8765], ["Ga", 0.4426, 0.6508, 0.6873], ["O", 0.5971, 0.7377, 0.5847], ["O", 0.568, 0.4801, 0.5901], ["Ta", 0.6496, 0.0999, 0.7658], ["Ta", 0.7179, 0.4999, 0.7091], ["O", 0.8341, 0.9617, 0.7864], ["Ga", 0.0642, 0.4104, 0.8159], ["O", 0.622, 0.6956, 0.7701], ["O", 0.8777, 0.8841, 0.9833], ["O", 0.0465, 0.3308, 0.6927], ["O", 0.6262, 0.5557, 0.9657], ["O", 0.5353, 0.2253, 0.6286], ["Ta", 0.5322, 0.8631, 0.55], ["O", 0.3739, 0.8983, 0.9917], ["O", 0.6944, 0.5001, 0.8079], ["Ta", 0.6258, 0.1571, 0.9224], ["O", 0.3154, 0.2521, 0.4661], ["O", 0.2065, 0.9429, 0.9462], ["Ta", 0.1134, 0.285, 0.6404], ["O", 0.6067, 0.6338, 0.6729], ["O", 0.753, 0.4688, 0.6536], ["O", 0.2212, 0.4115, 0.6448], ["O", 0.3806, 0.3772, 0.9956], ["O", 0.8759, 0.1089, 0.6322], ["O", 0.8128, 0.7464, 0.8183], ["Ta", 0.5373, 0.553, 0.8215], ["Ga", 0.5792, 0.3158, 0.5821], ["O", 0.6587, 0.2284, 0.4622], ["O", 0.3087, 0.2923, 0.7194], ["O", 0.057, 0.9684, 0.8059], ["O", 0.2307, 0.5298, 0.9631], ["O", 0.5381, 0.2344, 0.9633], ["Ga", 0.829, 0.5689, 0.8363], ["O", 0.3084, 0.3558, 0.9109], ["Ga", 0.2738, 0.1256, 0.7067], ["O", 0.4083, 0.0477, 0.6856], ["O", 0.8154, 0.6027, 0.5856], ["O", 0.5142, 0.8358, 0.4924], ["O", 0.3714, 0.6431, 0.6358], ["O", 0.7807, 0.7859, 0.4771], ["Ta", 0.6692, 0.5956, 0.6136], ["O", 0.3586, 0.7879, 0.5584], ["O", 0.0841, 0.8739, 0.6996], ["O", 0.7252, 0.0616, 0.9594], ["O", 0.0238, 0.2845, 0.5886], ["Ta", 0.199, 0.5048, 0.9059], ["O", 0.0917, 0.5965, 0.6961], ["O", 0.9551, 0.3323, 0.8615], ["Ta", 0.8967, 0.3694, 0.9196], ["O", 0.033, 0.4898, 0.9137], ["O", 0.2524, 0.5398, 0.5457], ["Ga", 0.9565, 0.7028, 0.586], ["O", 0.4992, 0.4671, 0.8748], ["O", 0.4383, 0.4033, 0.8041], ["Ga", 0.6285, 0.5405, 0.9098], ["O", 0.7067, 0.1422, 0.7143], ["O", 0.1267, 0.7118, 0.6016], ["O", 0.4996, 0.1766, 0.7653], ["O", 0.3402, 0.8822, 0.4439], ["O", 0.818, 0.6529, 0.7226], ["O", 0.5699, 0.4269, 0.7258], ["Ta", 0.3776, 0.3153, 0.8594], ["O", 0.426, 0.7846, 0.7206]]}, "definitions": "The barrier for holes is the channel's valence edge less the insulator's, and that for electrons is the insulator's conduction edge less the channel's. By our own rule, the glass's valence edge passes over one filled level for every 20 anions, which in oxides usually puts it 0.2 to 0.7 eV under the highest, and with nitrogen can put it further. Its conduction edge passes over up to as many empty levels that are spread over fewer than ten atoms.", "run_times": ["r²SCAN and HSE06 on the channel's crystal in our DFT code (8 atoms): 26 s on 16 vCPUs (Intel Xeon).", "melt, quench and vibrations of the glass with PET-MAD, 6 runs (96 atoms): 1,334 to 1,470 s each on 4 vCPUs (AMD EPYC).", "r²SCAN relaxation of the glass in our DFT code, 6 runs (96 atoms): 262 to 1,346 s each on 16 vCPUs (Intel Xeon).", "levels of the glass in our DFT code, once with HSE06 and twice with dielectric-dependent PBE0, 6 runs (96 atoms): 199 to 404 s each on 16 vCPUs (AMD EPYC).", "melt and quench of the insulator on the channel with PET-MAD, 10 runs (219 atoms): 536 to 1,409 s each on 16 vCPUs (AMD EPYC, Intel Xeon).", "r²SCAN relaxation of the stack in our DFT code, 10 runs (219 atoms): 137 to 430 s each on 16 vCPUs (AMD EPYC, Intel Xeon)."]}